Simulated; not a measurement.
{"formula": "CaAg8Al4", "space_group": "I4/mmm", "property": "orbital make-up of the electronic states", "method": {"name": "r²SCAN, with Löwdin's projections of the states", "program": "our DFT code", "known_error": "In our tests on 61 crystals, our DFT code and VASP agreed within 0.05 eV on a centre and 1 point on a share nine times in ten, but another choice of orbitals often changes a share by 10 to 60% of itself, and typically moves a centre by 0.1 eV, or by 0.3 for an early metal's d and 0.7 for a metal's p."}, "notes": ["Our DFT code projects the states on free atoms' orbitals, made orthogonal by Löwdin's method, and our own script averages over energy, so counts and shares are approximate.", "A shell's centre is the mean energy of the middle 80% of its filled states, over all its element's atoms, and its marks are the means around their 10% and 90% points. Its count includes its share of the bonds, so a formally empty shell has one too.", "Energies are from the Fermi level, and states are counted down to −12 eV, or −17 for Al 3p. A shell may have gaps between its marks, so its centre is a mean and needn't be a level. Weight in a distant band can pull a mark far out, and the centre too.", "Densities of states are of both spins, and are converged to about 5%, except beside narrow peaks and in dips. Those at the Fermi level are averaged over about 0.1 eV, so beside a steep edge they take in its tail.", "The rest of the states lies in shells that aren't named, such as most elements' outer s, or in no orbital, as between the atoms. Most metals' empty p shells aren't projected on, so their neighbours' counts and shares take in part of that weight.", "The empty d shell of Ca is projected on for the shares, and not for the counts.", "The d shell of Ca is wide enough to take in part of the neighbours' states, so its weight at the Fermi level can be too high."], "structure": {"cell": {"a": 9.285, "c": 5.35}, "sites": [["Ca", "2a", 0, 0, 0], ["Ag", "8i", 0.3441, 0, 0], ["Ag", "8j", 0.2811, 0.5, 0], ["Al", "8f", 0.25, 0.25, 0.25]], "relaxed_in": "r²SCAN", "starting_structure": "a calculated one from the Open Quantum Materials Database"}, "values": {"filled_shells": {"Ag 4d": {"electrons_per_atom": 9.8, "centre_eV": -5.37, "lower_mark_eV": -6.4, "upper_mark_eV": -4.2}, "Al 3p": {"electrons_per_atom": 2.8, "centre_eV": -3.45, "lower_mark_eV": -7.2, "upper_mark_eV": -0.6}}, "states_at_the_fermi_level_per_eV_per_atom": 0.26, "mean_states_per_eV_per_atom_in_ranges_from_the_fermi_level": {"−1.5 to 0 eV": 0.31, "−0.3 to 0 eV": 0.26, "0 to 0.3 eV": 0.3, "0 to 1.5 eV": 0.27}, "shares_at_the_fermi_level_percent": {"Al 3p": 41, "Ca 3d": 13, "Ag 4d": 11, "the rest": 35}, "states_at_the_fermi_level_per_eV_per_atom_of_its_element": {"Ca 3d": 0.45, "Ag 4d": 0.044, "Al 3p": 0.35}}, "ground_state": {"method": "r²SCAN", "program": "our DFT code", "energy_above_hull_meV_per_atom": 0, "magnetic_order": "none"}, "notes_on_the_results": {"notes": ["Within 1.5 eV of the Fermi level the density of states, per eV and atom and averaged over about 0.1 eV, is highest (0.34) at −1.15 eV. Within 1.5 eV of the Fermi level it is lowest (0.18) at +1.05 eV."]}, "run_times": {"this_property": ["Our DFT code, r²SCAN single point with density of states, 2 runs (13 atoms, 8×8×8 k-mesh, 14×14×14 k-mesh for the density of states): 26 to 30 s each on 16 vCPUs (AMD EPYC).", "Of these, the runs added for the analysis of the shells (methods run: r²SCAN) used 8.0 vCPU-minutes.", "Of these, the runs added for the analysis of the Fermi level (methods run: r²SCAN) used 6.9 vCPU-minutes.", "A calculation may also rest on runs that weren't added for it."]}}